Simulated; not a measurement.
{"formula": "FrKN4", "space_group": "I4_1/amd", "property": "relaxed structure and formation energy", "method": {"name": "r²SCAN", "program": "dft", "known_error": "On compounds other than oxides and halides in our tests, it missed measured formation enthalpies by 0.06 eV per atom and volumes by 1.6% on average."}, "notes": ["The values with spin–orbit coupling rest on a further run, with no atom moved and the spins started along c. All the others leave it out.", "The hull is built from a list of measured and predicted phases of these elements, in the same method. Most of those were relaxed by a learned potential and then loosely by DFT, which in a few left the potential's cell as it was.", "The states at the Fermi level are averaged over about 0.1 eV.", "The formation energy is relative to bcc Fr (a calculated form, as the solid has never been made), bcc K and N₂ molecules.", "Our list of phases has no other structure of this formula, so none was compared.", "Nearly all the compounds of Fr from which the hull is built are copies of like elements' compounds, so a missing competing phase is likelier than usual.", "Francium has no stable isotope, so this crystal is radioactive.", "r²SCAN can give a metal moments that are too large, or that the real one lacks, and can choose the wrong order."], "caution": "Some of these results are doubtful; see the notes after them.", "structure": {"origin_choice": 2, "cell": {"a": 6.67, "c": 12.595}, "sites": [["Fr", "4a", 0, 0.75, 0.125], ["K", "4b", 0, 0.25, 0.375], ["N", "16h", 0, 0.1627, 0.6111]], "relaxed_in": "r²SCAN", "before_relaxation": {"source": "a guess, made by putting other elements into another crystal's structure, with its cell estimated from like compounds, by learned potentials and a fit to DFT's volumes", "space_group": "I4_1/amd", "origin_choice": 2, "cell": {"a": 6.665, "c": 12.687}, "sites": [["Fr", "4a", 0, 0.75, 0.125], ["K", "4b", 0, 0.25, 0.375], ["N", "16h", 0, 0.1617, 0.6165]]}}, "values": {"formation_energy_eV_per_atom": -0.175, "energy_above_hull_meV_per_atom": 7, "band_gap_eV": 0.0, "states_at_fermi_level_per_eV_per_atom": 0.48, "unenhanced_sommerfeld_coefficient_mJ_per_K2_per_mol_of_atoms": 1.12, "density_g_per_cm3": 3.77, "volume_Å3_per_atom": 23.35, "magnetic_order": "ferromagnetic", "kind_of_order_is_decided_in_this_method": false, "net_moment_μB_per_formula_unit": 1.62, "formation_energy_with_spin_orbit_eV_per_atom": -0.175, "band_gap_with_spin_orbit_eV": 0.0, "states_at_fermi_level_with_spin_orbit_per_eV_per_atom": 0.48, "dimensions_of_bonding": 3, "is_polar": false, "nearest_neighbours_Å": {"N–N": 1.16, "K–N": 2.76, "Fr–N": 3.37}, "neighbours": {"Fr": "12 N (4 at 3.37 and 8 at 3.39 Å)", "K": "8 N (4 at 2.76 and 4 at 3.03 Å)", "N": "1 N at 1.16 Å, 2 K at 2.76 and 3.03 Å and 3 Fr (1 at 3.37 and 2 at 3.39 Å)"}, "lowest_mixture_of_other_formulas": [{"formula": "FrN2", "space_group": "Cmcm", "share_of_atoms": 0.5, "formation_energy_eV_per_atom": -0.155, "structure_is_by_analogy": true}, {"formula": "KN2", "space_group": "C2/m", "share_of_atoms": 0.5, "formation_energy_eV_per_atom": -0.21, "structure_is_from": "Alexandria"}], "energy_above_that_mixture_meV_per_atom": 7}, "notes_on_the_results": {"notes": ["DFT reaches this structure both by itself and after a learned potential has taken the relaxation's first steps. No distortion of lower symmetry was looked for, except any that an order of spins or orbitals brings, so the crystal may be unstable against one.", "The relaxed crystal is itself among the listed phases, one built by analogy with a form of CsKN₄.", "The magnetic order is undecided, since a rougher run with opposed spins, which are slight within the atomic spheres, ended near or below parallel spins and wasn't followed up."]}, "run_times": {"relaxation_and_ground_state": ["The learned potential PET-MAD, first guess at the structure, which DFT may not use (12 atoms): 10 s on 4 vCPUs (Intel Xeon).", "r²SCAN single point, 9 runs (12 atoms): from 11 s (147 k-points, light settings) to 85 s (147 k-points, spin-polarised, light settings) on 4 vCPUs (Intel Xeon), summing to 5.9 min.", "r²SCAN single point, 4 runs (spin-polarised): from 13 s (24 atoms, 64 k-points, light settings) to 27 s (12 atoms, 147 k-points, light settings) on 16 vCPUs, summing to 88 s.", "r²SCAN relaxation, 3 runs (12 atoms): from 21 s (75 k-points, spin-polarised, 5 steps) to 57 s (147 k-points, spin-polarised, 8 steps) on 16 vCPUs, summing to 1.7 min.", "r²SCAN single point with band energies (12 atoms, 392 k-points, bands at 90 k-points, spin-polarised): 16 s on 16 vCPUs (AMD EPYC).", "r²SCAN single point with density of states (12 atoms, 75 k-points, 600-point k-mesh for the density of states, spin-polarised): 10 s on 16 vCPUs (AMD EPYC).", "r²SCAN+SOC single point with density of states (12 atoms, 75 k-points, 600-point k-mesh for the density of states): 41 s on 16 vCPUs (AMD EPYC).", "Together these used 92 vCPU-minutes."]}}